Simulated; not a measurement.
{"formula": "Ca3CeNp2N6", "space_group": "C2/m", "property": "Bader charges", "method": {"name": "r²SCAN, with Bader's analysis of the density", "program": "our DFT code", "known_error": "In our tests on over 100 crystals, our DFT code's and VASP's mean charges of an element differed by 0.01 e in the median, and by about 0.3 e at most, in perchlorates, where our DFT code's match a calculation with all the electrons."}, "notes": ["A Bader charge is not an oxidation state: in a salt it's usually smaller, and in an alloy it also counts how the atoms share the space.", "Our own script averages the atoms' charges, and gives any maximum of the density on a bond between two like atoms of a non-metal or metalloid to those atoms.", "The values leave out spin–orbit coupling.", "The remaining notes are on the crystal's structure and ground state.", "A partly filled 5f shell has several states in r²SCAN, and a calculation can end in one that is up to 0.1 eV per atom above the lowest, with another gap and another ranking of the magnetic orders.", "The ground state's moments on neptunium are the spins alone, without the orbital moments that spin–orbit coupling brings. The real moments on neptunium, and their order, may be quite different, or they may vanish.", "r²SCAN puts the filled 5f levels of neptunium too high and the empty ones too low, so the real gap may be much wider than r²SCAN's.", "r²SCAN can choose the wrong magnetic order, or give one to a crystal that really has none."], "values": {"mean_charges_e": {"Ca": 1.46, "Ce": 1.95, "Np": 2.08, "N": -1.75}, "mean_basin_volumes_Å3": {"Ca": 12.6, "Ce": 16.7, "Np": 17.2, "N": 16.1}}, "structure": {"cell": {"a": 15.328, "b": 3.538, "c": 6.996, "beta": 102.46}, "sites": [["Ca", "2a", 0, 0, 0], ["Ca", "4i", 0.3331, 0, 0.6665], ["Ce", "2c", 0, 0, 0.5], ["Np", "4i", 0.3333, 0, 0.1659], ["N", "4i", 0.1626, 0, 0.6051], ["N", "4i", 0.173, 0, 0.0652], ["N", "4i", 0.4916, 0, 0.2626]], "relaxed_in": "r²SCAN", "starting_structure": "a calculated one from the Alexandria database"}, "ground_state": {"method": "r²SCAN", "program": "our DFT code", "energy_above_hull_meV_per_atom": 7, "magnetic_order": "antiferromagnetic"}, "notes_on_the_results": {"notes": ["The remaining notes are on the crystal's structure and ground state.", "Against the structure on which the magnetic orders were first compared, the lowest one's relaxation shifts atoms by up to 0.04 Å."]}, "run_times": {"this_property": ["Our DFT code, r²SCAN single point with Bader charges (24 atoms, 144 k-points, spin-polarised): 10 min on 16 vCPUs (Intel Xeon)."]}}